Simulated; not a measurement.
{"series": "H in the O vacancy + H on a nearby anion → the vacancy + H₂, in a cell of charge +2, at the vacancy that O238 leaves in a stack of amorphous HfO₂ on amorphous InGa₃Zn₂O₈, and in stacks made from the same glass, by the channel's share of In among In and Ga", "what_changes": "the channel's share of In among In and Ga, and with it the glass's own bonds and built-in field, as it rearranged when its cations were replaced. So a change between members is partly an accident of this small cell, and needn't have the sign of the mean over a film", "about": "These values are gathered from the members' own records, and the series may have further members that aren't given here. A pair of members is compared in the methods that have both. The methods disagree on it if two put it in opposite orders, each by more than any stated margin, and it's otherwise too close to tell if one is within that margin. Signs are counted likewise. A percentage is null where the mean size is within the margin. Agreement between methods doesn't show that they're right.", "quantities": [{"quantity": "the barrier from the start, in eV", "methods_and_checks": ["Plane-wave PAW DFT, with waves that fade out about a cutoff of 510 eV and end at 561, the one k-point (¼, ¼, ¼) and 0.01 eV of Gaussian smearing. A learned potential proposed each route, and r²SCAN and HSE06 each relaxed its ends and its elastic band, unless a member's note says otherwise. The other hybrids are single points on HSE06's path, and the other functionals on r²SCAN's. Each member has its own lowest route, so the partner atoms can differ, as well as what the series changes. A route has a start and an end. Each is this route's own local minimum, with the reactants or the products side by side, and their lowest form can lie well under it. Against 10 measured activation energies of H₂'s reaction with dangling bonds and of the H's loss, with zero-point terms, HSE06 was 0.35 eV off on average (16% of their size). That missed our marks, but beat predicting no change between like cases. The others' mean misses were: HISS 0.36 eV (17%), r²SCAN 0.39 eV (18%). At the Si and Ge of a channel, its barriers counted from H₂ in the gas were on average 0.33 eV too low (21%), and its energies to free an H atom 0.48 eV too high (18%). Some of the measured barriers count from H₂ dissolved in the oxide, which could move that first error by 0.1 eV (6%) either way. Those are all in Si, SiGe, SiC or SiO₂, and no other material's, passivant's or step's energy was checked."], "members": [{"member": "25%: a vacancy of O, with amorphous InGa₃Zn₂O₈", "note": "The two functionals' paths differ, so only the values on HSE06's are given here. In r²SCAN another route's start, with the reactants placed otherwise, lies 0.72 eV under this one's, so the barrier from there is that much higher. The two paths differ in whether O67–Hf155, Hf175–O189, Zn44–O230, O67–Hf145, O125–Hf155, Hf149–H262 and Ga36–O102 change, so some of the functionals' spread may come from that. HSE06's start relaxed to another structure than r²SCAN's, with an atom over 0.7 Å away, so their reaction energies and the barriers from there can't be compared.", "HSE06": 0.78, "HISS": 0.93}, {"member": "50%: a vacancy of O, with amorphous InGaZnO₄", "note": "In r²SCAN another route's start, with the reactants placed otherwise, lies 0.68 eV under this one's, so the barrier from there is that much higher.", "HSE06": 0.62, "HISS": 0.7, "r²SCAN": 0.48}, {"member": "75%: a vacancy of O, with amorphous In₃GaZn₂O₈", "note": "The two paths differ in whether In27–O240 changes, so some of the functionals' spread may come from that.", "HSE06": 1.24, "HISS": 1.3, "r²SCAN": 1.18}], "agreement": {"margin": 0.05, "all methods": {"on_each_member's_sign": {"agree": 3, "disagree": 0}, "on_each_pair's_order": {"agree": 3, "disagree": 0}}, "HISS against HSE06": {"on_each_member's_sign": {"agree": 3, "disagree": 0}, "on_each_pair's_order": {"agree": 3, "disagree": 0}, "mean_difference": 0.0967, "mean_absolute_difference_as_percent_of_the_mean_size": 11.0, "mean_absolute_difference_in_changes_between_members_as_percent_of_their_mean_size": 14.5}, "r²SCAN against HSE06": {"on_each_member's_sign": {"agree": 2, "disagree": 0}, "on_each_pair's_order": {"agree": 1, "disagree": 0}, "mean_difference": -0.1, "mean_absolute_difference_as_percent_of_the_mean_size": 10.8, "mean_absolute_difference_in_changes_between_members_as_percent_of_their_mean_size": 12.9}}}, {"quantity": "the reverse barrier, in eV", "methods_and_checks": ["Plane-wave PAW DFT, with waves that fade out about a cutoff of 510 eV and end at 561, the one k-point (¼, ¼, ¼) and 0.01 eV of Gaussian smearing. A learned potential proposed each route, and r²SCAN and HSE06 each relaxed its ends and its elastic band, unless a member's note says otherwise. The other hybrids are single points on HSE06's path, and the other functionals on r²SCAN's. Each member has its own lowest route, so the partner atoms can differ, as well as what the series changes. A route has a start and an end. Each is this route's own local minimum, with the reactants or the products side by side, and their lowest form can lie well under it. Against 10 measured activation energies of H₂'s reaction with dangling bonds and of the H's loss, with zero-point terms, HSE06 was 0.35 eV off on average (16% of their size). That missed our marks, but beat predicting no change between like cases. The others' mean misses were: HISS 0.36 eV (17%), r²SCAN 0.39 eV (18%). At the Si and Ge of a channel, its barriers counted from H₂ in the gas were on average 0.33 eV too low (21%), and its energies to free an H atom 0.48 eV too high (18%). Some of the measured barriers count from H₂ dissolved in the oxide, which could move that first error by 0.1 eV (6%) either way. Those are all in Si, SiGe, SiC or SiO₂, and no other material's, passivant's or step's energy was checked."], "members": [{"member": "25%: a vacancy of O, with amorphous InGa₃Zn₂O₈", "note": "In r²SCAN another route's start, with the reactants placed otherwise, lies 0.72 eV under this one's, so the barrier from there is that much higher. The two paths differ in whether O67–Hf155, Hf175–O189, Zn44–O230, O67–Hf145, O125–Hf155, Hf149–H262 and Ga36–O102 change, so some of the functionals' spread may come from that. HSE06's start relaxed to another structure than r²SCAN's, with an atom over 0.7 Å away, so their reaction energies and the barriers from there can't be compared.", "HSE06": 0.17, "HISS": 0.21, "r²SCAN": 0.19}, {"member": "50%: a vacancy of O, with amorphous InGaZnO₄", "note": "In r²SCAN another route's start, with the reactants placed otherwise, lies 0.68 eV under this one's, so the barrier from there is that much higher.", "HSE06": 0.23, "HISS": 0.27, "r²SCAN": 0.24}, {"member": "75%: a vacancy of O, with amorphous In₃GaZn₂O₈", "note": "The two paths differ in whether In27–O240 changes, so some of the functionals' spread may come from that.", "HSE06": 0.03, "HISS": 0.06, "r²SCAN": 0.05}], "agreement": {"margin": 0.05, "all methods": {"on_each_member's_sign": {"agree": 2, "disagree": 0, "too_close_to_tell": 1}, "on_each_pair's_order": {"agree": 2, "disagree": 0, "too_close_to_tell": 1}}, "HISS against HSE06": {"on_each_member's_sign": {"agree": 2, "disagree": 0, "too_close_to_tell": 1}, "on_each_pair's_order": {"agree": 3, "disagree": 0}, "mean_difference": 0.0367, "mean_absolute_difference_as_percent_of_the_mean_size": 25.6, "mean_absolute_difference_in_changes_between_members_as_percent_of_their_mean_size": 5.0}, "r²SCAN against HSE06": {"on_each_member's_sign": {"agree": 2, "disagree": 0, "too_close_to_tell": 1}, "on_each_pair's_order": {"agree": 2, "disagree": 0, "too_close_to_tell": 1}, "mean_difference": 0.0167, "mean_absolute_difference_as_percent_of_the_mean_size": 11.6, "mean_absolute_difference_in_changes_between_members_as_percent_of_their_mean_size": 5.0}}}, {"quantity": "the reaction energy, in eV", "methods_and_checks": ["Plane-wave PAW DFT, with waves that fade out about a cutoff of 510 eV and end at 561, the one k-point (¼, ¼, ¼) and 0.01 eV of Gaussian smearing. A learned potential proposed each route, and r²SCAN and HSE06 each relaxed its ends and its elastic band, unless a member's note says otherwise. The other hybrids are single points on HSE06's path, and the other functionals on r²SCAN's. Each member has its own lowest route, so the partner atoms can differ, as well as what the series changes. A route has a start and an end. Each is this route's own local minimum, with the reactants or the products side by side, and their lowest form can lie well under it. Against 10 measured activation energies of H₂'s reaction with dangling bonds and of the H's loss, with zero-point terms, HSE06 was 0.35 eV off on average (16% of their size). That missed our marks, but beat predicting no change between like cases. The others' mean misses were: HISS 0.36 eV (17%), r²SCAN 0.39 eV (18%). At the Si and Ge of a channel, its barriers counted from H₂ in the gas were on average 0.33 eV too low (21%), and its energies to free an H atom 0.48 eV too high (18%). Some of the measured barriers count from H₂ dissolved in the oxide, which could move that first error by 0.1 eV (6%) either way. Those are all in Si, SiGe, SiC or SiO₂, and no other material's, passivant's or step's energy was checked."], "members": [{"member": "25%: a vacancy of O, with amorphous InGa₃Zn₂O₈", "note": "The two functionals' paths differ, so only the values on HSE06's are given here. In r²SCAN another route's start, with the reactants placed otherwise, lies 0.72 eV under this one's, so the barrier from there is that much higher. The two paths differ in whether O67–Hf155, Hf175–O189, Zn44–O230, O67–Hf145, O125–Hf155, Hf149–H262 and Ga36–O102 change, so some of the functionals' spread may come from that. HSE06's start relaxed to another structure than r²SCAN's, with an atom over 0.7 Å away, so their reaction energies and the barriers from there can't be compared.", "HSE06": 0.61, "HISS": 0.72}, {"member": "50%: a vacancy of O, with amorphous InGaZnO₄", "note": "In r²SCAN another route's start, with the reactants placed otherwise, lies 0.68 eV under this one's, so the barrier from there is that much higher.", "HSE06": 0.39, "HISS": 0.42, "r²SCAN": 0.24}, {"member": "75%: a vacancy of O, with amorphous In₃GaZn₂O₈", "note": "The two paths differ in whether In27–O240 changes, so some of the functionals' spread may come from that.", "HSE06": 1.21, "HISS": 1.24, "r²SCAN": 1.13}], "agreement": {"margin": 0.05, "all methods": {"on_each_member's_sign": {"agree": 3, "disagree": 0}, "on_each_pair's_order": {"agree": 3, "disagree": 0}}, "HISS against HSE06": {"on_each_member's_sign": {"agree": 3, "disagree": 0}, "on_each_pair's_order": {"agree": 3, "disagree": 0}, "mean_difference": 0.0567, "mean_absolute_difference_as_percent_of_the_mean_size": 7.7, "mean_absolute_difference_in_changes_between_members_as_percent_of_their_mean_size": 9.8}, "r²SCAN against HSE06": {"on_each_member's_sign": {"agree": 2, "disagree": 0}, "on_each_pair's_order": {"agree": 1, "disagree": 0}, "mean_difference": -0.115, "mean_absolute_difference_as_percent_of_the_mean_size": 14.4, "mean_absolute_difference_in_changes_between_members_as_percent_of_their_mean_size": 8.5}}}]}